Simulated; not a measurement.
{"film": "Ir", "face": "Ir(211)", "precursor": "Ir(cod)Cp", "co_reactants": ["O2", "H2"], "abbreviations": {"cod": "1,5-cyclooctadiene, C8H12", "CpH": "cyclopentadiene, C5H6", "Cp": "cyclopentadienyl, C5H5"}, "about": "A calculated cycle of thermal atomic layer deposition (ALD), in growth on one face of the film itself, so it says nothing of nucleation on another material. Its values are calculated, and use a measurement only where they say so. The precursor and the process may never have been tried, and volatility wasn't calculated. * marks an adsorbed species, (g) a gas and (s) a solid. Formulas show which atoms are joined, and no multiple bonds.", "caveat": "In rev-vdW-DF2's tests of this slab with Cl, CO and an adatom, a finer k-mesh than the energies' moved an energy of adsorption by up to 0.008 eV (0.4%), a wider cell (where the site was the same) by 0.009 eV (0.5%), and more held layers by 0.02 eV (1.2%), where the percentages are of those energies' mean size.", "series": ["Thermal ALD on Ir(211) with O2 and then H2, in which the metal's precursor changes", "Thermal ALD on Ir(211) from Ir(cod)Cp, in which the co-reactant changes", "Thermal ALD from Ir(cod)Cp and O2 and then H2, in which the film or its face changes"], "conditions": "Ir(cod)Cp at 10 Pa for 2 s, then O2 at 100 Pa for 10 s, then H2 at 100 Pa for 10 s, each followed by 5 s in vacuum.", "method": {"slab": "The slab was cut from the crystal at rev-vdW-DF2's lattice (a = 3.859 Å), and is 8.5 Å thick, with its lowest 50% of atoms held. It has (111) terraces three atoms wide, between (100) steps.", "dft": "Plane-wave PAW DFT in our DFT code. Each adsorbed fragment and each step was calculated alone on a slab about 11 to 14 Å wide. Learned potentials proposed poses and paths, and rev-vdW-DF2 gave the structures and the adsorbates' harmonic vibrations. r²SCAN+rVV10, optB88-vdW and RPBE are single points on those. optB88-vdW is close kin to rev-vdW-DF2, so their agreement shows little. RPBE has no dispersion, and can leave a molecule unbound on those structures, which acts as a false barrier to its landing, so its kinetics means little for bulky precursors.", "network": "The steps were listed by rule: the loss of each ligand, the scissions of small fragments, chosen transfers of H and of ligands, and the ways to volatile products. A step outside that list may be faster. A metal complex or silane that any of our cycles doses is taken only in the pose in which it lands, even where a step makes it on the face. Some have a form that is lower by 0.2 to about 2 eV, so such a step can be far too slow. A larger ligand breaks down only by the one or two routes that a rough search with the learned potential PET-MAD found easiest, and takes H in one order. That choice matters: for one Ru precursor, adding other cycles' carbon fragments cut the growth 7 to 600 times, and the precursor's own deposition thousands of times.", "rates": "Harmonic transition-state theory, on the adsorbates' own modes less a saddle's lowest, with those under 50 cm⁻¹ raised to that, and ideal gases with their full entropy. There's no tunnelling, and equivalent paths count once. Diffusion and a molecule's landing in its adsorbed state are assumed to have no barrier. An atom joins or leaves a solid, with no barrier, as a bare adatom. On a flat face a lone one usually lies well above the solid, so the last ligand may leave more easily at a real step or island. A metal atom can also do so with one of the face's O, as at a kink, and in a further run with one halogen. Either can give etching, which may or may not be real. Where DFT's layers of a compound film's own elements, or of Al or Zn, gather into islands, atoms also pass straight between those and the solids, which can speed etching as well as growth, though a step's values are a lone adatom's. Other atoms first have to leave theirs.", "simulation": "Our own mean-field rate equations, with 15 sites a nm² and nothing fitted to measurements, ran from the clean face for up to 100 cycles. Residues can go on building up for thousands, so even a growth that isn't marked as still changing may later fall, or stop. By-products never return, one with a metal, Si or B but no C or H leaves no faster than its vapour pressure in that functional allows (where it isn't also a reactant, and the calculated solids and 100 Pa of O2 can make it up; RPBE's is often many powers of ten above the others', and can give false etching), and the face keeps its structure. In a cycle, residues stay on top and block the face, and a solid that their chemical potentials favour is only noted. The precursor was also run by itself, on the steps that all its cycles on this face share, and once more with its metal's carbides, nitrides, oxides and phosphides free to grow and one atomic layer of the film within reach. Any carbon of its own can also become graphite, with no barrier, in a third such run, and in no other. In those three its own O, and its N except on a nitride, are crowded as its other fragments are. No other solid has a surface of its own, so the model can miss the growth of an oxide that ends a real window. The cycles ended sooner only where they repeated exactly, or were very slow to integrate. Any others are marked as still changing if their deposit varied by over 5% plus 0.005 atoms a nm² in the last 30, unless they swing. A swing's mean can depend on the time steps. Bare foreign adatoms that are under 1e-20 a site name no solid, unless the face also holds islands of them, or bare carbon chains.", "crowding": "A fragment's binding weakens as in DFT's layers of it, or of one with the same two or more atoms other than H, and steeply beyond the densest, which a small cell can make too sharp for a large ligand. Any other, and NH3, is raised by the layer's spreading pressure times its van der Waals footprint, and if it's volatile by at most its binding. Any attraction in DFT's layers is left out, unless single atoms gather into islands. A gas with a calculated vapour pressure counts as volatile above 1e-4 Pa, a sharp switch that can itself start or stop the growth. Only this cycle's own layers lend their curves, so another cycle on this face may crowd the same fragment differently. A molecule that may lie on top of the layer takes almost no room, so one that evaporates slowly can pile up past a layer. A metal complex's saddle is raised as its reactants are, and any other by the mean of its two sides. There are no hydrogen bonds between unlike species, so NH3 and H2O are hindered too much. In 5678 of our rev-vdW-DF2 calculations of a fragment or a saddle in a layer of another, made after this rule was chosen, the mean rise was 0.52 eV, and 0.80 eV by this rule, whose mean error was 0.50 eV (77% of the rises' mean size). 40% of those layers were of O, CO, Cl or F, and 75% on pure metals. A full layer can jam, since a step's products need their whole size in it, which can give a false lack of growth. Growth can be very sensitive to those sizes: making one residue 7% smaller cut one cycle's a hundredfold, and giving fragments that differ only in H their own sizes, in place of one, moved some onsets by over 200 K, in several functionals alike. The model also assumes that H crowds only H, that bare metal atoms crowd only each other, that a co-reactant's own O, N, halogen, Si, B, Al or Zn species crowd only each other (but for O beside a halide or oxide precursor), and that all the rest crowd each other. In DFT's layers those groups do crowd each other. The assumption stands in for a real layer's defects and for reactions on top of it, so the groups' amounts can add up to more than a real face holds. One further run has a single group. Where a layer was calculated in two cells, and its lone fragment binds more strongly in the wider one than in the narrower, that gain is left out, as is any smaller repulsion."}, "checks_against_measurements": ["This model missed our pass mark against published processes (70% of each outcome right, and temperatures within 50 K, better than guessing their median and 75% in order). So did an earlier version, whose cases guided its changes. It ran at its own doses, on flat faces, and is fitted to no case, but wasn't built blind to any. Growth counted, self-limited or not, at any temperature that the paper tried, unless one foreign solid stayed favoured. The figures are rev-vdW-DF2's. Its new cases are too few for a pass. Of 6 processes that grew the metal, it grew it in 3, but all of those are just old cases with one more dose. In 6 that grew an oxide or a nitride, it grew no metal, but nothing else either. For 7 precursors, its temperatures of decomposition were a mean 219 K from the published ones (42% of the absolute temperature; +162 K with its sign), or 120 K (23%; +40 K) if their carbon can become graphite, against 85 K for guessing their median. Many of the published ones are only upper bounds, and one is disputed. On the old cases, which are no test of the changes, it grew the metal in 19 of the 24 that did (RPBE in 4, and rev-vdW-DF2 in 2 if every adsorbate crowds every other), and wrongly in 3 of the 11 that didn't. It was off by 78 K (16%; +58 K) in 18 lowest reported temperatures of growth, against 47 K for guessing, and by 267 K (50%; +255 K) in 8 of decomposition, or 126 K (24%; +37 K) with graphite, against 86 K. Temperatures outside 50 to 650 °C count as those ends, and without graphite 9 of the 15 precursors didn't decompose below 650 °C. Most of the processes that grew the metal burn the ligands of Ru, Rh or Ir, and none confirms the model's growth from a chloride, or of a silicide or an aluminide.", "Against the tabulated enthalpies of 26 whole reactions of 12 precursors (halides, carbonyls and RuO₄), for each molecule of precursor, the mean absolute error was 1.57 eV (47% of the mean size) in rev-vdW-DF2, 1.59 (47%) in r²SCAN+rVV10, 1.94 (57%) in optB88-vdW and 1.76 (52%) in RPBE. Every one was too far uphill in every method, so the methods' spread doesn't show this error. VASP repeated three of them in all but RPBE, and was a further 0.05 to 0.36 eV uphill (2% to 13% of the error). In rev-vdW-DF2, 93 differences between them of over 0.3 eV (5.1 on average) were 15% off, and 95% had the right sign. So rev-vdW-DF2 missed our pass mark (0.5 eV and 15%). For 3 that burn two precursors' ligands, the mean absolute error was 5.53 eV (8.9% of the mean size) in rev-vdW-DF2, 4.46 (7.1%) in r²SCAN+rVV10, 5.67 (9.1%) in optB88-vdW and 4.88 (7.8%) in RPBE. So rev-vdW-DF2 missed our pass mark (the same).", "Against 15 barriers of small molecules on Ru, Rh, Ir and NiAl, derived from measurements (three are those of functionals that match molecular beams, one of them RPBE), the mean absolute error was 0.41 eV (46% of the mean size) in rev-vdW-DF2, 0.50 (55%) in r²SCAN+rVV10, 0.35 (39%) in optB88-vdW and 0.16 (18%) in RPBE. On average rev-vdW-DF2 put the 7 from the gas 0.56 eV (77%) too low, the 5 splittings on the surface 0.29 eV (31%) too low and the 3 recombinations 0.28 eV (22%) too high. In rev-vdW-DF2, 29 differences between them of over 0.2 eV (0.87 on average) were 58% off, and 86% had the right sign. So rev-vdW-DF2 missed our pass mark (0.2 eV and 25%, with differences under 50% off and 85% right in sign). RPBE met it. Trends between faces are barely tested. No measured case had a halogen, a precursor or a large ligand, or was on Mo or a silicide.", "Against 9 binding energies of H, O and small molecules on Ru, Rh and Ir, derived from measurements, the mean absolute error was 0.33 eV (29% of the mean size) in rev-vdW-DF2, 0.49 (43%) in r²SCAN+rVV10, 0.33 (29%) in optB88-vdW and 0.29 (25%) in RPBE. In rev-vdW-DF2, all of them were too strong. RPBE's error is mostly that of NH₃ and two alkanes, which it binds too weakly or not at all. In rev-vdW-DF2, 7 differences between them of over 0.2 eV (0.61 on average) were 25% off, and 100% had the right sign. So rev-vdW-DF2 missed our pass mark (0.2 eV and 25%, with differences under 50% off and 85% right in sign). Trends between faces are barely tested. No measured case had a halogen, a precursor or a large ligand, or was on Mo or a compound."], "this_network": {"fragments": 125, "steps": {"with a saddle": 211, "with no saddle on their lowest proposed path": 5, "with an estimated top": 2}, "layers": 13}, "how_steps_are_given": "Each functional's list is the reaction energy and the barrier (electronic, in eV), and log10 of the rate constant per second at 200, 300 and 400 °C. All are for the bare face, and count from reactants that lie apart, so crowding changes them. A rate is the constant times each reactant's coverage, and a landing's is for one site at its dose's pressure. The bonds and the prefactor are rev-vdW-DF2's, and the prefactor goes with the electronic barrier at 300 °C. The lists of fastest steps rank only scissions, chosen transfers and desorption, and not additions or most other reverse steps, which may be faster.", "cycle": {"simulation": "rev-vdW-DF2's at 250 °C", "outcome": "self-limited growth", "its last cycle's balance for each Ir atom, to two figures, without traces but with side reactions, which an endless supply of gas can make huge": "Ir(cod)Cp(g) + 11 O2(g) → Ir(s) + 0.96 CpH(g) + 7.8 CO2(g) + 0.34 CO(g) + 0.048 CH4(g) + 5.5 H2O(g)", "doubt": "For its gases to leave at 250 °C, the model's crowding has to weaken their binding: CpH's by at least 1.3 eV. On a real face they may stay, or react in another way.", "route": "One closed route along that cycle's net flows, for one unit of Ir. Others run beside it, so its net reaction needn't be the balance. On balance this route takes up no H2.", "net": {"reaction": "Ir(cod)Cp(g) + 43/4 O2(g) → Ir(s) + CpH(g) + 8 CO2(g) + 11/2 H2O(g)", "electronic energy, and free energy at 200, 300 and 400 °C with each gas at 1 bar, in eV": {"rev-vdW-DF2": [-44.61, -46.4, -46.81, -47.23], "r²SCAN+rVV10": [-44.1, -45.88, -46.3, -46.71], "optB88-vdW": [-44.65, -46.44, -46.85, -47.27], "RPBE": [-44.29, -46.07, -46.49, -46.9]}, "agreement": "The functionals agree on the sign at 300 °C, where they differ by up to 0.55 eV, or 1% of its mean size.", "by_other_methods": {"about": "Enthalpy at 298 K, partly from measurement. The gases and the solid's free atoms are in each method, in Gaussians, with rev-vdW-DF2's vibrations. The atoms condense by their elements' measured enthalpies of sublimation (CRC Handbook, 2000), and a compound forms from its elements in rev-vdW-DF2. It has no spin–orbit coupling, whose lowering of a heavy atom would put deposition further downhill. No rate or simulation uses it. Against the tabulated enthalpies of 12 reductions of gaseous halides and oxides by H₂, the mean absolute error was 0.46 eV (20% of the mean size) in ωB97M-V, 0.55 (23%) in ωB97M(2) and 0.35 (15%) in CCSD(T). So ωB97M-V missed our pass mark (0.5 eV and 15%). On the 26 reactions by which the slabs' methods were checked, the mean absolute error was 0.72 eV (21% of the mean size) in ωB97M-V, 0.85 (25%) in ωB97M(2) and 0.32 (9.4%) in CCSD(T). On the 3 that burn ligands, the mean absolute error was 1.68 eV (2.7% of the mean size) in ωB97M-V, 1.68 (2.7%) in ωB97M(2) and 0.32 (2.1%) in CCSD(T) (on the 1 that gave a value). No scored case had Rh or Ir.", "enthalpy_at_25_°C_eV": {"CCSD(T)": -46.83, "ωB97M-V": -46.2, "ωB97M(2)": -45.58}}}, "doses": [{"dose": "Ir(cod)Cp", "sum": "Ir(cod)Cp(g) → Ir(s) + CCH2CH2CCCH2CHC* + CpH(g) + 2 H2(g)", "steps": [{"step": "Ir(cod)Cp(g) → Ir(cod)(Cp)*", "rev-vdW-DF2": [-4.24, 0.0, 3.6, 3.6, 3.5], "r²SCAN+rVV10": [-4.94, 0.0, 3.6, 3.6, 3.5], "optB88-vdW": [-4.05, 0.0, 3.6, 3.6, 3.5], "RPBE": [-0.86, 0.0, 3.6, 3.6, 3.2]}, {"step": "Ir(cod)(Cp)* → Ir(cyclo[CCH2CH2CHCHCH2CH2CH])(Cp)* + H*", "rev-vdW-DF2": [-1.72, 0.23, 11.8, 12.1, 12.3], "r²SCAN+rVV10": [-1.97, 0.24, 11.8, 12.0, 12.2], "optB88-vdW": [-1.66, 0.28, 11.3, 11.7, 11.9], "RPBE": [-1.98, 0.0, 13.0, 13.1, 13.1], "bonds_at_the_saddle": "C–H 1.40 Å", "log10_prefactor": 14.1}, {"step": "Ir(cyclo[CCH2CH2CHCHCH2CH2CH])(Cp)* → Ir(Cp)* + cyclo[CCH2CH2CHCHCH2CH2CH]*", "rev-vdW-DF2": [-0.17, 0.34, 9.4, 10.0, 10.5], "r²SCAN+rVV10": [-0.18, 0.37, 9.1, 9.8, 10.3], "optB88-vdW": [-0.14, 0.37, 9.2, 9.8, 10.3], "RPBE": [-0.53, 0.37, 9.2, 9.8, 10.3], "bonds_at_the_saddle": "Ir–C 2.61 Å", "log10_prefactor": 13.1}, {"step": "cyclo[CCH2CH2CHCHCH2CH2CH]* → cyclo[CCH2CH2CCHCH2CH2CH]* + H*", "rev-vdW-DF2": [-0.38, 0.25, 11.1, 11.4, 11.6], "r²SCAN+rVV10": [-0.35, 0.33, 10.2, 10.7, 11.0], "optB88-vdW": [-0.34, 0.3, 10.6, 11.0, 11.3], "RPBE": [-0.25, 0.38, 9.7, 10.2, 10.6], "bonds_at_the_saddle": "C–H 1.55 Å", "log10_prefactor": 13.6}, {"step": "cyclo[CCH2CH2CCHCH2CH2CH]* → cyclo[CCCH2CH2CCHCH2CH2]* + H*", "rev-vdW-DF2": [-0.88, 0.03, 13.0, 13.1, 13.1], "r²SCAN+rVV10": [-1.05, 0.0, 13.0, 13.1, 13.1], "optB88-vdW": [-0.81, 0.1, 12.6, 12.7, 12.7], "RPBE": [-0.87, 0.04, 13.0, 13.1, 13.1], "bonds_at_the_saddle": "C–H 1.32 Å", "log10_prefactor": 13.3}, {"step": "cyclo[CCCH2CH2CCHCH2CH2]* → cyclo[CCCH2CH2CHCCH2CH]* + H*", "rev-vdW-DF2": [-0.27, 0.73, 6.5, 7.6, 8.5], "r²SCAN+rVV10": [-0.33, 0.73, 6.5, 7.7, 8.5], "optB88-vdW": [-0.19, 0.83, 5.4, 6.8, 7.7], "RPBE": [-0.15, 0.87, 5.1, 6.5, 7.5], "bonds_at_the_saddle": "C–H 1.57 Å", "log10_prefactor": 14.1}, {"step": "cyclo[CCCH2CH2CHCCH2CH]* → CCH2CH2CHCCH2CHC*", "rev-vdW-DF2": [-0.14, 0.92, 3.9, 5.6, 6.7], "r²SCAN+rVV10": [-0.28, 0.89, 4.2, 5.8, 6.9], "optB88-vdW": [-0.09, 0.93, 3.8, 5.4, 6.6], "RPBE": [-0.01, 0.87, 4.4, 6.0, 7.1], "bonds_at_the_saddle": "C–C 1.93 Å", "log10_prefactor": 13.6}, {"step": "CCH2CH2CHCCH2CHC* → CCH2CH2CCCH2CHC* + H*", "rev-vdW-DF2": [-0.63, 0.95, 4.4, 5.9, 7.0], "r²SCAN+rVV10": [-0.73, 0.95, 4.4, 5.9, 7.0], "optB88-vdW": [-0.57, 1.18, 2.0, 4.0, 5.3], "RPBE": [-0.8, 1.49, -1.3, 1.2, 2.9], "bonds_at_the_saddle": "C–H 1.43 Å", "log10_prefactor": 14.3}, {"step": "Ir(Cp)* → Ir* + (Cp)*", "note": "Its lowest proposed path only rose, with no saddle, so the barrier is a lower bound for that path.", "rev-vdW-DF2": [-0.03, 0.61, 6.9, 8.0, 8.7], "r²SCAN+rVV10": [-0.06, 0.65, 6.4, 7.6, 8.4], "optB88-vdW": [-0.01, 0.54, 7.6, 8.5, 9.2], "RPBE": [0.07, 0.66, 6.3, 7.5, 8.3], "log10_prefactor": 13.3}, {"step": "(Cp)* + H* → CpH*", "rev-vdW-DF2": [0.3, 1.01, 2.0, 3.9, 5.3], "r²SCAN+rVV10": [0.38, 1.07, 1.4, 3.4, 4.8], "optB88-vdW": [0.21, 1.03, 1.8, 3.7, 5.1], "RPBE": [0.13, 1.02, 1.8, 3.8, 5.1], "bonds_at_the_saddle": "C–H 1.46 Å", "log10_prefactor": 12.8}, {"step": "CpH* → CpH(g)", "rev-vdW-DF2": [3.32, 3.32, -16.3, -10.3, -6.2], "r²SCAN+rVV10": [3.75, 3.75, -21.0, -14.2, -9.4], "optB88-vdW": [3.2, 3.2, -15.1, -9.3, -5.3], "RPBE": [2.1, 2.1, -3.4, 0.4, 3.0], "log10_prefactor": 18.9}, {"step": "2 H* → H2*, with no saddle by assumption", "times": "2", "note": "Many starts of H2* fell apart as they relaxed on the learned potential PET-MAD, so the simulation lets it split and rejoin with no saddle, beside any path that has one. DFT didn't test that.", "reaction_energy_eV": {"rev-vdW-DF2": 1.48, "r²SCAN+rVV10": 1.76, "optB88-vdW": 1.35, "RPBE": 1.31}}, {"step": "H2* → H2(g)", "times": "2", "rev-vdW-DF2": [0.06, 0.06, 11.6, 11.6, 11.5], "r²SCAN+rVV10": [0.07, 0.07, 11.5, 11.5, 11.4], "optB88-vdW": [0.07, 0.07, 11.4, 11.4, 11.4], "RPBE": [-0.02, 0.0, 12.4, 12.2, 12.1], "log10_prefactor": 12.1}, {"step": "Ir* → Ir(s)", "reaction_energy_eV": {"rev-vdW-DF2": -0.52, "r²SCAN+rVV10": -0.51, "optB88-vdW": -0.49, "RPBE": -0.47}}]}, {"dose": "O2", "sum": "2/3 Ir(s) + CCH2CH2CCCH2CHC* + 43/4 O2(g) → 2/3 IrO3* + 8 CO2(g) + 7/2 H2O(g)", "steps": [{"step": "CCH2CH2CCCH2CHC* → CCH2CH2C* + CCH2CHC*", "rev-vdW-DF2": [-0.3, 1.37, -1.0, 1.4, 3.2], "r²SCAN+rVV10": [-0.43, 1.38, -1.2, 1.3, 3.0], "optB88-vdW": [-0.28, 1.46, -2.0, 0.6, 2.4], "RPBE": [0.0, 1.69, -4.4, -1.4, 0.7], "bonds_at_the_saddle": "C–C 1.83 Å", "log10_prefactor": 13.4}, {"step": "CCH2CH2C* → CCH2CHC* + H*", "rev-vdW-DF2": [-0.06, 0.94, 4.4, 6.0, 7.0], "r²SCAN+rVV10": [-0.15, 0.89, 4.9, 6.4, 7.4], "optB88-vdW": [0.01, 1.06, 3.1, 4.9, 6.1], "RPBE": [-0.04, 1.08, 2.9, 4.7, 6.0], "bonds_at_the_saddle": "C–H 1.42 Å", "log10_prefactor": 14.2}, {"step": "CCH2CHC* → CCHCHC* + H*", "times": "2", "rev-vdW-DF2": [-0.28, 0.95, 4.3, 5.8, 6.9], "r²SCAN+rVV10": [-0.36, 0.94, 4.4, 5.9, 7.0], "optB88-vdW": [-0.15, 1.11, 2.6, 4.4, 5.7], "RPBE": [-0.19, 1.2, 1.7, 3.6, 5.0], "bonds_at_the_saddle": "C–H 1.52 Å", "log10_prefactor": 14.2}, {"step": "O2(g) → O2*", "times": "43/4", "rev-vdW-DF2": [-2.56, 0.0, 5.2, 5.1, 5.1], "r²SCAN+rVV10": [-2.52, 0.0, 5.2, 5.1, 5.1], "optB88-vdW": [-2.58, 0.0, 5.2, 5.1, 5.1], "RPBE": [-1.97, 0.0, 5.2, 5.1, 5.1]}, {"step": "O2* → 2 O*", "times": "43/4", "rev-vdW-DF2": [-2.69, 0.01, 13.0, 13.0, 13.0], "r²SCAN+rVV10": [-2.9, 0.04, 12.7, 12.8, 12.8], "optB88-vdW": [-2.71, 0.0, 13.0, 13.1, 13.1], "RPBE": [-2.59, 0.0, 13.0, 13.1, 13.1], "bonds_at_the_saddle": "O–O 1.54 Å", "log10_prefactor": 13.1}, {"step": "CCHCHC* + O* → CCHCH(C)O*", "times": "2", "rev-vdW-DF2": [1.03, 1.47, -2.9, -0.2, 1.7], "r²SCAN+rVV10": [1.0, 1.54, -3.6, -0.8, 1.2], "optB88-vdW": [1.09, 1.49, -3.1, -0.3, 1.6], "RPBE": [1.36, 1.79, -6.3, -3.0, -0.6], "bonds_at_the_saddle": "C–O 1.99 Å", "log10_prefactor": 12.8}, {"step": "CCHCH(C)O* → CCHO* + CHC*", "times": "2", "rev-vdW-DF2": [-0.99, 0.63, 7.7, 8.8, 9.6], "r²SCAN+rVV10": [-1.05, 0.74, 6.6, 7.9, 8.8], "optB88-vdW": [-0.97, 0.64, 7.6, 8.7, 9.5], "RPBE": [-1.13, 0.59, 8.1, 9.1, 9.9], "bonds_at_the_saddle": "C–C 2.00 Å", "log10_prefactor": 14.3}, {"step": "CCHO* → CCO* + H*", "times": "2", "rev-vdW-DF2": [-0.2, 0.73, 7.5, 8.7, 9.5], "r²SCAN+rVV10": [-0.25, 0.78, 7.0, 8.2, 9.1], "optB88-vdW": [-0.16, 0.76, 7.2, 8.4, 9.3], "RPBE": [-0.36, 0.59, 9.1, 9.9, 10.6], "bonds_at_the_saddle": "C–H 1.58 Å", "log10_prefactor": 15.1}, {"step": "CHC* → C2* + H*", "times": "2", "rev-vdW-DF2": [0.2, 1.07, 3.0, 4.9, 6.1], "r²SCAN+rVV10": [0.09, 1.04, 3.3, 5.1, 6.3], "optB88-vdW": [0.26, 1.13, 2.4, 4.3, 5.7], "RPBE": [0.26, 1.14, 2.4, 4.3, 5.6], "bonds_at_the_saddle": "C–H 1.53 Å", "log10_prefactor": 14.3}, {"step": "CCO* → CO* + C*", "times": "4", "rev-vdW-DF2": [-1.06, 0.35, 9.6, 10.2, 10.7], "r²SCAN+rVV10": [-1.23, 0.32, 9.9, 10.5, 10.9], "optB88-vdW": [-1.14, 0.31, 10.0, 10.6, 11.0], "RPBE": [-1.28, 0.14, 11.8, 12.0, 12.2], "bonds_at_the_saddle": "C–C 1.76 Å", "log10_prefactor": 13.3}, {"step": "C2* + O* → CCO*", "times": "2", "rev-vdW-DF2": [0.37, 2.06, -8.7, -4.8, -2.2], "r²SCAN+rVV10": [0.51, 2.23, -10.6, -6.4, -3.5], "optB88-vdW": [0.33, 2.04, -8.5, -4.7, -2.0], "RPBE": [0.2, 2.02, -8.3, -4.5, -1.9], "bonds_at_the_saddle": "C–O 2.04 Å", "log10_prefactor": 13.2}, {"step": "C* + O* → CO*", "times": "4", "rev-vdW-DF2": [-0.77, 1.3, -0.9, 1.5, 3.2], "r²SCAN+rVV10": [-0.7, 1.4, -1.9, 0.7, 2.5], "optB88-vdW": [-0.83, 1.34, -1.3, 1.1, 2.9], "RPBE": [-1.08, 1.45, -2.5, 0.2, 2.1], "bonds_at_the_saddle": "C–O 1.97 Å", "log10_prefactor": 13.0}, {"step": "CO* + O* → CO2*", "times": "8", "rev-vdW-DF2": [1.27, 1.66, -5.4, -2.3, -0.1], "r²SCAN+rVV10": [1.4, 1.81, -7.0, -3.6, -1.3], "optB88-vdW": [1.28, 1.67, -5.5, -2.4, -0.2], "RPBE": [1.3, 1.84, -7.3, -3.9, -1.5], "bonds_at_the_saddle": "C–O 1.68 Å", "log10_prefactor": 12.3}, {"step": "CO2* → CO2(g)", "times": "8", "rev-vdW-DF2": [0.62, 0.62, 9.2, 10.3, 11.0], "r²SCAN+rVV10": [0.79, 0.79, 7.4, 8.8, 9.7], "optB88-vdW": [0.61, 0.61, 9.3, 10.3, 11.1], "RPBE": [0.07, 0.07, 13.0, 13.1, 13.1], "log10_prefactor": 15.7}, {"step": "H* + O* → OH*", "times": "7", "rev-vdW-DF2": [0.29, 1.23, 0.3, 2.6, 4.1], "r²SCAN+rVV10": [0.32, 1.3, -0.4, 2.0, 3.6], "optB88-vdW": [0.26, 1.27, 0.0, 2.3, 3.9], "RPBE": [0.27, 1.34, -0.8, 1.7, 3.4], "bonds_at_the_saddle": "O–H 1.39 Å", "log10_prefactor": 13.4}, {"step": "2 OH* → H2O* + O*", "times": "7/2", "rev-vdW-DF2": [0.44, 0.77, 5.8, 7.1, 7.9], "r²SCAN+rVV10": [0.52, 0.92, 4.2, 5.7, 6.8], "optB88-vdW": [0.45, 0.79, 5.6, 6.9, 7.8], "RPBE": [0.38, 0.66, 7.0, 8.0, 8.7], "bonds_at_the_saddle": "O–H 1.16 Å, H–O 1.27 Å", "log10_prefactor": 13.8}, {"step": "H2O* → H2O(g)", "times": "7/2", "rev-vdW-DF2": [0.72, 0.72, 7.8, 9.0, 9.7], "r²SCAN+rVV10": [0.9, 0.9, 5.9, 7.4, 8.4], "optB88-vdW": [0.71, 0.71, 8.0, 9.1, 9.8], "RPBE": [0.29, 0.29, 12.4, 12.8, 13.0], "log10_prefactor": 15.3}, {"step": "Ir(s) + O* → IrO*, as at a kink, with no saddle by assumption", "times": "2/3", "reaction_energy_eV": {"rev-vdW-DF2": 0.42, "r²SCAN+rVV10": 0.43, "optB88-vdW": 0.41, "RPBE": 0.21}}, {"step": "IrO* + O* → IrO2*", "times": "2/3", "rev-vdW-DF2": [0.89, 1.26, -0.7, 1.7, 3.3], "r²SCAN+rVV10": [0.86, 1.35, -1.7, 0.8, 2.6], "optB88-vdW": [0.9, 1.25, -0.6, 1.7, 3.3], "RPBE": [1.19, 1.31, -1.2, 1.2, 2.9], "bonds_at_the_saddle": "Ir–O 2.44 Å", "log10_prefactor": 12.7}, {"step": "IrO2* + O* → IrO3*", "times": "2/3", "rev-vdW-DF2": [1.4, 1.76, -5.0, -1.8, 0.5], "r²SCAN+rVV10": [1.52, 1.95, -7.1, -3.5, -0.9], "optB88-vdW": [1.39, 1.74, -4.8, -1.6, 0.7], "RPBE": [1.37, 1.66, -4.0, -0.9, 1.2], "bonds_at_the_saddle": "Ir–O 2.78 Å", "log10_prefactor": 13.7}]}, {"dose": "H2", "sum": "2/3 IrO3* + 2 H2(g) → 2/3 Ir(s) + 2 H2O(g)", "steps": [{"step": "IrO3* → IrO2* + O*", "times": "2/3", "rev-vdW-DF2": [-1.4, 0.36, 9.1, 9.7, 10.2], "r²SCAN+rVV10": [-1.52, 0.43, 8.3, 9.1, 9.7], "optB88-vdW": [-1.39, 0.35, 9.1, 9.8, 10.3], "RPBE": [-1.37, 0.29, 9.8, 10.3, 10.7], "bonds_at_the_saddle": "Ir–O 2.78 Å", "log10_prefactor": 12.9}, {"step": "IrO2* → IrO* + O*", "times": "2/3", "rev-vdW-DF2": [-0.89, 0.36, 9.4, 10.1, 10.6], "r²SCAN+rVV10": [-0.86, 0.49, 8.0, 9.0, 9.6], "optB88-vdW": [-0.9, 0.35, 9.5, 10.2, 10.6], "RPBE": [-1.19, 0.12, 12.0, 12.2, 12.4], "bonds_at_the_saddle": "Ir–O 2.44 Å", "log10_prefactor": 13.3}, {"step": "H2(g) → H2*", "times": "2", "rev-vdW-DF2": [-0.06, 0.0, 5.8, 5.7, 5.7], "r²SCAN+rVV10": [-0.07, 0.0, 5.8, 5.7, 5.7], "optB88-vdW": [-0.07, 0.0, 5.8, 5.7, 5.7], "RPBE": [0.02, 0.02, 5.8, 5.7, 5.7]}, {"step": "H2* → 2 H*, with no saddle by assumption", "times": "2", "note": "Many starts of H2* fell apart as they relaxed on the learned potential PET-MAD, so the simulation lets it split and rejoin with no saddle, beside any path that has one. DFT didn't test that.", "reaction_energy_eV": {"rev-vdW-DF2": -1.48, "r²SCAN+rVV10": -1.76, "optB88-vdW": -1.35, "RPBE": -1.31}}, {"step": "IrO* → Ir(s) + O*, as at a kink, with no saddle by assumption", "times": "2/3", "reaction_energy_eV": {"rev-vdW-DF2": -0.42, "r²SCAN+rVV10": -0.43, "optB88-vdW": -0.41, "RPBE": -0.21}}, {"step": "H* + O* → OH*", "times": "4", "values": "as above"}, {"step": "2 OH* → H2O* + O*", "times": "2", "values": "as above"}, {"step": "H2O* → H2O(g)", "times": "2", "values": "as above"}]}]}, "competing_reactions": {"fastest_steps_of_each_reactant_and_ligand": {"Ir(cod)(Cp)*": [{"step": "Ir(cod)(Cp)* → Ir(cod)* + (Cp)*", "note": "Its lowest proposed path had no saddle. Any further barrier is the height of a pose on that path over the lowest one.", "rev-vdW-DF2": [-1.65, 0.13, 12.9, 13.1, 13.1], "r²SCAN+rVV10": [-1.72, 0.16, 12.6, 12.9, 13.1], "optB88-vdW": [-1.71, 0.12, 13.0, 13.1, 13.1], "RPBE": [-2.41, 0.0, 13.0, 13.1, 13.1], "log10_prefactor": 14.2}, {"step": "Ir(cod)(Cp)* → Ir(cyclo[CCH2CH2CHCHCH2CH2CH])(Cp)* + H*", "values": "as above"}, {"step": "Ir(cod)(Cp)* → Ir(Cp)* + cod*", "note": "Its top is the highest of several saddles.", "rev-vdW-DF2": [-1.47, 0.48, 8.7, 9.4, 9.9], "r²SCAN+rVV10": [-1.56, 0.44, 9.1, 9.8, 10.2], "optB88-vdW": [-1.54, 0.54, 8.1, 8.9, 9.5], "RPBE": [-2.21, 0.25, 11.2, 11.5, 11.7], "bonds_at_the_saddle": "Ir–C 3.26 Å", "log10_prefactor": 13.6}, {"step": "Ir(cod)(Cp)* → Ir(cod)Cp(g)", "rev-vdW-DF2": [4.24, 4.24, -25.4, -17.4, -11.9], "r²SCAN+rVV10": [4.94, 4.94, -32.8, -23.6, -17.1], "optB88-vdW": [4.05, 4.05, -23.3, -15.7, -10.5], "RPBE": [0.86, 0.86, 10.7, 12.3, 13.1], "log10_prefactor": 19.9}], "O2*": [{"step": "O2* → 2 O*", "values": "as above"}, {"step": "O2* → O2(g)", "rev-vdW-DF2": [2.56, 2.56, -10.3, -5.6, -2.4], "r²SCAN+rVV10": [2.52, 2.52, -9.8, -5.3, -2.1], "optB88-vdW": [2.58, 2.58, -10.4, -5.7, -2.5], "RPBE": [1.97, 1.97, -4.0, -0.4, 2.0], "log10_prefactor": 16.9}], "H2*": [{"step": "H2* → H2(g)", "values": "as above"}, {"step": "H2* → 2 H*", "rev-vdW-DF2": [-1.48, 0.1, 10.3, 10.5, 10.6], "r²SCAN+rVV10": [-1.76, 0.04, 11.0, 11.0, 11.1], "optB88-vdW": [-1.35, 0.12, 10.1, 10.3, 10.5], "RPBE": [-1.31, 0.23, 9.0, 9.4, 9.6], "bonds_at_the_saddle": "H–H 0.77 Å", "log10_prefactor": 11.4}], "cod*": [{"step": "cod* → cyclo[CCH2CH2CHCHCH2CH2CH]* + H*", "rev-vdW-DF2": [-0.42, 0.41, 9.7, 10.2, 10.5], "r²SCAN+rVV10": [-0.59, 0.38, 10.0, 10.5, 10.8], "optB88-vdW": [-0.26, 0.58, 7.8, 8.7, 9.2], "RPBE": [-0.3, 0.65, 7.2, 8.1, 8.8], "bonds_at_the_saddle": "C–H 1.49 Å", "log10_prefactor": 13.8}, {"step": "cod* + O* → cyclo[CCH2CH2CHCHCH2CH2CH]* + OH*", "rev-vdW-DF2": [-0.13, 1.58, -2.3, 0.4, 2.3], "r²SCAN+rVV10": [-0.27, 1.7, -3.6, -0.7, 1.4], "optB88-vdW": [0.0, 1.62, -2.7, 0.1, 2.1], "RPBE": [-0.03, 1.55, -2.0, 0.7, 2.6], "bonds_at_the_saddle": "C–H 1.41 Å, H–O 1.17 Å", "log10_prefactor": 14.3}, {"step": "cod* → cod(g)", "rev-vdW-DF2": [3.26, 3.26, -15.5, -9.5, -5.4], "r²SCAN+rVV10": [3.78, 3.78, -21.0, -14.1, -9.3], "optB88-vdW": [3.17, 3.17, -14.5, -8.7, -4.7], "RPBE": [1.5, 1.5, 3.3, 5.9, 7.8], "log10_prefactor": 19.1}], "(Cp)*": [{"step": "(Cp)* → cyclo[CCHCHCHCH]* + H*", "rev-vdW-DF2": [0.11, 1.16, 2.7, 4.6, 6.0], "r²SCAN+rVV10": [-0.1, 1.06, 3.8, 5.5, 6.7], "optB88-vdW": [0.25, 1.3, 1.2, 3.4, 4.9], "RPBE": [0.51, 1.56, -1.6, 1.1, 3.0], "bonds_at_the_saddle": "C–H 1.48 Å", "log10_prefactor": 14.8}, {"step": "(Cp)* + O* → cyclo[CCHCHCHCH]* + OH*", "rev-vdW-DF2": [0.4, 1.74, -3.6, -0.6, 1.5], "r²SCAN+rVV10": [0.22, 1.81, -4.3, -1.2, 1.0], "optB88-vdW": [0.52, 1.84, -4.6, -1.5, 0.8], "RPBE": [0.79, 2.19, -8.3, -4.6, -1.9], "bonds_at_the_saddle": "C–H 1.46 Å, H–O 1.30 Å", "log10_prefactor": 14.7}]}, "the_precursor_alone": {"about": "One dose and purge of the precursor on the clean face at 400 °C, in rev-vdW-DF2's simulation.", "gases_given_off_less_taken_up_per_nm2": {"H2(g)": 7.4, "Ir(cod)Cp(g)": -1.6, "CpH(g)": 0.18}, "left_on_each_nm2": {"CHCHC*": 2.4, "CHCCCHCHC*": 1.7, "CCHCHCC*": 0.24, "CCHCHC*": 0.16}, "one_of_its_routes": "Ir(cod)Cp(g) → Ir(s) + 4/3 CHCCCHCHC* + 5/3 CHCHC* + 29/6 H2(g)", "steps": [{"step": "Ir(cod)Cp(g) → Ir(cod)(Cp)*", "values": "as above"}, {"step": "Ir(cod)(Cp)* → Ir(cod)* + (Cp)*", "values": "as above"}, {"step": "Ir(cod)* → Ir(cyclo[CCH2CH2CHCHCH2CH2CH])* + H*", "rev-vdW-DF2": [-0.63, 0.16, 12.1, 12.2, 12.2], "r²SCAN+rVV10": [-0.75, 0.1, 12.8, 12.7, 12.7], "optB88-vdW": [-0.53, 0.28, 10.8, 11.1, 11.3], "RPBE": [-0.56, 0.25, 11.1, 11.4, 11.5], "bonds_at_the_saddle": "C–H 1.43 Å", "log10_prefactor": 13.6}, {"step": "Ir(cyclo[CCH2CH2CHCHCH2CH2CH])* → Ir* + cyclo[CCH2CH2CHCHCH2CH2CH]*", "rev-vdW-DF2": [0.36, 1.82, -4.9, -1.6, 0.7], "r²SCAN+rVV10": [0.26, 1.94, -6.2, -2.6, -0.2], "optB88-vdW": [0.42, 1.72, -3.8, -0.7, 1.5], "RPBE": [0.52, 1.71, -3.7, -0.6, 1.6], "bonds_at_the_saddle": "Ir–C 2.33 Å", "log10_prefactor": 14.5}, {"step": "cyclo[CCH2CH2CHCHCH2CH2CH]* → cyclo[CCH2CH2CCHCH2CH2CH]* + H*", "values": "as above"}, {"step": "cyclo[CCH2CH2CCHCH2CH2CH]* → cyclo[CCCH2CH2CCHCH2CH2]* + H*", "values": "as above"}, {"step": "cyclo[CCCH2CH2CCHCH2CH2]* → cyclo[CCCH2CH2CHCCH2CH]* + H*", "values": "as above"}, {"step": "cyclo[CCCH2CH2CHCCH2CH]* → CCH2CH2CHCCH2CHC*", "values": "as above"}, {"step": "CCH2CH2CHCCH2CHC* → CCH2CH2CCCH2CHC* + H*", "values": "as above"}, {"step": "CCH2CH2CCCH2CHC* → CCH2CH2C* + CCH2CHC*", "values": "as above"}, {"step": "(Cp)* → cyclo[CCHCHCHCH]* + H*", "values": "as above"}, {"step": "cyclo[CCHCHCHCH]* → CHCHCHCHC*", "rev-vdW-DF2": [-0.24, 1.07, 1.9, 3.9, 5.2], "r²SCAN+rVV10": [-0.19, 1.06, 2.0, 4.0, 5.3], "optB88-vdW": [-0.29, 1.13, 1.3, 3.3, 4.8], "RPBE": [-0.46, 1.06, 2.0, 4.0, 5.3], "bonds_at_the_saddle": "C–C 2.01 Å", "log10_prefactor": 13.3}, {"step": "CHCHCHCHC* → CCHCHCHC* + H*", "rev-vdW-DF2": [-0.28, 0.38, 10.7, 11.3, 11.7], "r²SCAN+rVV10": [-0.33, 0.32, 11.4, 11.9, 12.2], "optB88-vdW": [-0.19, 0.41, 10.4, 11.0, 11.4], "RPBE": [-0.08, 0.38, 10.7, 11.3, 11.7], "bonds_at_the_saddle": "C–H 1.38 Å", "log10_prefactor": 14.6}, {"step": "CCHCHCHC* → CCHCHCC* + H*", "rev-vdW-DF2": [-0.01, 0.83, 5.9, 7.2, 8.1], "r²SCAN+rVV10": [-0.2, 0.75, 6.8, 7.9, 8.8], "optB88-vdW": [0.1, 0.96, 4.5, 6.0, 7.1], "RPBE": [-0.12, 0.91, 5.0, 6.5, 7.5], "bonds_at_the_saddle": "C–H 1.61 Å", "log10_prefactor": 14.5}, {"step": "CCHCHCC* → CCHCHC* + C*", "rev-vdW-DF2": [-0.04, 1.28, 0.4, 2.7, 4.4], "r²SCAN+rVV10": [-0.12, 1.35, -0.3, 2.1, 3.8], "optB88-vdW": [-0.05, 1.14, 1.9, 4.0, 5.4], "RPBE": [-0.05, 1.12, 2.1, 4.1, 5.5], "bonds_at_the_saddle": "C–C 2.39 Å", "log10_prefactor": 14.0}, {"step": "CCH2CH2C* → CCH2CHC* + H*", "values": "as above"}, {"step": "CCH2CHC* → CCHCHC* + H*", "times": "2", "values": "as above"}, {"step": "CCHCHC* → CHCHC* + C*", "times": "5/3", "rev-vdW-DF2": [-0.35, 1.17, 1.0, 3.1, 4.6], "r²SCAN+rVV10": [-0.51, 1.11, 1.6, 3.6, 5.0], "optB88-vdW": [-0.35, 1.21, 0.6, 2.8, 4.3], "RPBE": [-0.3, 1.25, 0.2, 2.4, 4.0], "bonds_at_the_saddle": "C–C 1.73 Å", "log10_prefactor": 13.4}, {"step": "C* + H* → CH*", "times": "4/3", "rev-vdW-DF2": [-0.05, 0.89, 3.9, 5.6, 6.7], "r²SCAN+rVV10": [0.08, 0.97, 3.1, 4.9, 6.1], "optB88-vdW": [-0.09, 0.9, 3.8, 5.5, 6.7], "RPBE": [-0.12, 0.87, 4.1, 5.7, 6.9], "bonds_at_the_saddle": "C–H 1.51 Å", "log10_prefactor": 13.4}, {"step": "CH* + C* → CHC*", "times": "4/3", "rev-vdW-DF2": [-0.23, 1.12, 1.4, 3.5, 4.9], "r²SCAN+rVV10": [-0.16, 1.18, 0.8, 3.0, 4.5], "optB88-vdW": [-0.19, 1.12, 1.4, 3.4, 4.9], "RPBE": [-0.15, 1.17, 0.9, 3.0, 4.5], "bonds_at_the_saddle": "C–C 2.28 Å", "log10_prefactor": 13.3}, {"step": "CCHCHC* + CHC* → CHCCCHCHC*", "times": "4/3", "rev-vdW-DF2": [0.47, 1.54, -3.1, -0.3, 1.8], "r²SCAN+rVV10": [0.6, 1.69, -4.8, -1.6, 0.6], "optB88-vdW": [0.3, 1.46, -2.3, 0.4, 2.4], "RPBE": [0.37, 1.6, -3.8, -0.8, 1.3], "bonds_at_the_saddle": "C–C 1.76 Å", "log10_prefactor": 13.3}, {"step": "2 H* → H2*, with no saddle by assumption", "times": "29/6", "values": "as above"}, {"step": "H2* → H2(g)", "times": "29/6", "values": "as above"}, {"step": "Ir* → Ir(s)", "values": "as above"}]}, "by_thermodynamics": {"about": "Each reactant's most favourable overall reaction by itself or with the film, whatever its rate, among the calculated solids and this network's gases, by rev-vdW-DF2's free energy at 300 °C.", "Ir(cod)Cp": {"reaction": "Ir(cod)Cp(g) → Ir(s) + 35/4 C(s) + 17/4 CH4(g)", "electronic energy, and free energy at 200, 300 and 400 °C with each gas at 1 bar, in eV": {"rev-vdW-DF2": [-5.72, -8.02, -8.45, -8.87], "r²SCAN+rVV10": [-5.9, -8.21, -8.64, -9.05], "optB88-vdW": [-5.9, -8.2, -8.63, -9.05], "RPBE": [-4.98, -7.28, -7.71, -8.12]}, "agreement": "The functionals agree on the sign at 300 °C, where they differ by up to 0.93 eV, or 11% of its mean size."}, "O2": {"reaction": "Ir(s) + O2(g) → IrO2(s)", "electronic energy, and free energy at 200, 300 and 400 °C with each gas at 1 bar, in eV": {"rev-vdW-DF2": [-2.81, -1.81, -1.61, -1.41], "r²SCAN+rVV10": [-2.98, -1.98, -1.78, -1.58], "optB88-vdW": [-3.06, -2.06, -1.87, -1.67], "RPBE": [-1.8, -0.8, -0.61, -0.41]}, "agreement": "The functionals agree on the sign at 300 °C, where they differ by up to 1.26 eV, or 86% of its mean size."}, "H2": "none"}, "decomposition_in_the_gas": {"method": "Single points in Gaussian bases in our DFT code, on PBE0-D3(BJ) structures, for the single steps that a search with the learned potential OrbMol-v2 found likeliest. Saddles have transition-state theory's rates, and bonds that break without one a ceiling, from rejoining at every collision. The rates are for 10 Pa of the vapour in 100 Pa of N2, and are forward ones alone, so less is lost where the products rejoin. Surfaces, chains and routes of several steps aren't counted, and can be far faster. Against 5 measured rates of silanes' and aluminium alkyls' eliminations at high pressure, the rates were off by a mean factor of 18.1 in ωB97M-V, 19.8 in PBE0-D3(BJ) and 86.0 in r²SCAN-D4. As free-energy barriers, in ωB97M-V, 8 differences between them of over 0.2 eV (0.68 on average) were 29% off, and 100% had the right sign. So ωB97M-V missed our pass mark (tenfold, with differences under 50% off and 85% right in sign). No transition metal's rate was checked, nor the slowing at low pressure. These rates aren't in the simulation.", "Ir(cod)Cp": {"fastest_at_400_°C": "Ir(cod)Cp → Ir(cyclo[CH2CH2CHCHCH2CHCHCH])Cp + H", "doubts": ["A cyclic diene can pass its hydrogens to the metal and on to another ligand, or lose them as H2, in several steps, which the total lacks."], "log10 of a ceiling on the calculated channels' forward rate per second at 200, 300 and 400 °C": {"ωB97M-V": [-25.0, -17.6, -12.3], "PBE0-D3(BJ)": [-23.2, -16.1, -11.0], "r²SCAN-D4": [-22.3, -15.3, -10.4], "ωB97M(2)": [-25.1, -17.7, -12.4]}}, "O2": {"fastest_at_400_°C": "O2 → 2 O", "log10 of a ceiling on the calculated channels' forward rate per second at 200, 300 and 400 °C": {"ωB97M-V": [-48.3, -38.7, -32.0], "PBE0-D3(BJ)": [-49.1, -39.4, -32.5], "r²SCAN-D4": [-51.4, -41.2, -34.1], "ωB97M(2)": [-47.9, -38.4, -31.7], "CCSD(T)": [-45.8, -36.6, -30.2]}}, "H2": {"fastest_at_400_°C": "H2 → 2 H", "log10 of a ceiling on the calculated channels' forward rate per second at 200, 300 and 400 °C": {"ωB97M-V": [-39.8, -31.6, -25.8], "PBE0-D3(BJ)": [-38.0, -30.1, -24.5], "r²SCAN-D4": [-39.4, -31.3, -25.6], "ωB97M(2)": [-39.8, -31.6, -25.8], "CCSD(T)": [-40.2, -31.9, -26.1]}}}}, "simulated_growth": {"about": "Simulated every 25 °C. Growth is the metal's atoms a nm² in the last cycle, and counts from 0.15. It's unlimited, as in chemical vapour deposition, if it's over 30 or if a dose of the precursor by itself still deposits over a quarter as much after 200 to 1,900 s of it, on the shared steps, which lack any traps or routes that this cycle's add. That deposit may then still be changing, by tenfold or more. What one reactant deposits otherwise is named at about that share, and etching is a net loss of the metal. Such rates assume an endless supply of gas. Self-limited growth needn't be saturated, since the cycle may clear the residues that stop a reactant by itself. A window is where growth is self-limited, the metal's share of the deposit is within 9 at.% of the film's, the precursor doesn't go on depositing with its residues, and no foreign solid is named. One is named only if it's favoured at the end of every dose (in unlimited growth, of the precursor's), among the elements and the incomplete set of compounds, nearly all binary, that were calculated. The face also has to hold over one atom a nm² of each of its foreign elements, even if only in whole ligands, so a solid may be favoured within a window too. Of several, the one that gains most for each of its atoms is named, though another may be more stable. Where the cycles swing, and no solid passes that test in all of them, one that passes it in over half of them is named. Wherever growth passed those tests as self-limited, up to five cycles were also run with the precursor's dose 100 times as long, and likewise with that of any co-reactant with Al or Zn. The precursor's part of a deposit is its metal, and that co-reactant's is all the rest. Unless that part was then under 4.5 atoms a nm², or under 7.5 times the usual growth, whole runs followed with the dose 10 and 100 times as long, and one that swings gives its mean. A rise from one length to the next is steep if each usual dose's length adds over 0.15 atoms a nm², and over a quarter of the usual growth. Growth doesn't count as self-limited where that part passes 45 atoms a nm² (80 for the precursor on a metal, with a co-reactant of Si or B, or with one of Al or Zn where the precursor alone deposits under 0.15) with or after a steep rise, even if it then levels off. Where the hundredfold dose gave under 45, but over 13.5 and over 22.5 times the usual growth, a dose 1,000 times as long was run too, which counts only if its own rise is steep. All those runs start from the clean face, which a longer dose can poison sooner, so a rise can be missed. The amounts are given up to 400 °C, and not for the further runs. All four functionals put every checked deposition from a halide, a carbonyl or RuO4 too far uphill, by about half of its enthalpy's mean size, so a lack of growth, or etching, may be false even where they agree.", "doubt": "In the model all sites are alike, and each fragment and top has the best place that was found, so on this face every site can act as the step's edge, and the terraces have no paths of their own. As the precursor lands, a ligand already lets go of much of its hold on the metal, so its binding includes that, and its first barriers aren't those of the whole molecule. Whether a search finds such a form is partly chance, and can make similar precursors' binding differ by over 2 eV. The precursor's carbon has no sink in the model's main runs, so any that stays shuts the face, and limits the growth by assumption. A lack of deposition by the precursor alone, or a window's upper end, is therefore no sign that it's stable. In the other limit, if its carbon can also become graphite with no barrier, which may be too easy, the precursor alone first goes on depositing at 400 °C in rev-vdW-DF2. Only bare C atoms and chains become graphite, so any other fragments can jam the face, and delay that by over 100 K. IrO2 or IrO3 leaves as fast as its vapour pressure in the model allows at 325 to 650 °C in rev-vdW-DF2; 500 to 650 °C in r²SCAN+rVV10; 325 to 650 °C in optB88-vdW. That rate is an upper bound, and the pressure can be several powers of ten off, so any etching, onset or end of growth there is unsure. At 175 °C in r²SCAN+rVV10 the cycles don't settle, but swing, and their mean is given. Such swings need the model's uniform layer, and may not be real. Up to 400 °C the film is etched as IrO3 in only some functionals (400 °C in rev-vdW-DF2; 400 °C in optB88-vdW; 100 to 400 °C in RPBE), so that may be their error. At 100 °C that gas's vapour pressure is about 1e-16 Pa in rev-vdW-DF2, 1e-25 Pa in r²SCAN+rVV10, 1e-17 Pa in optB88-vdW and 1e3 Pa in RPBE. Whether rev-vdW-DF2 has a window rests on which adsorbates are assumed to crowd each other.", "rev-vdW-DF2": {"outcomes": {"50 to 100 °C": "no growth of Ir, with solid C favoured", "125 °C": "no growth of Ir", "150 to 350 °C": "self-limited growth", "375 °C": "no growth of Ir", "400 to 650 °C": "etching"}, "°C": [100, 150, 200, 250, 300, 350, 400], "Ir in a cycle": [0, 0.24, 3.1, 3.0, 2.2, 1.2, -5.2], "Ir from the precursor alone, with no sink for its carbon": [0, 0, 0, 0, 0, 0, 0], "Ir from the precursor alone, if its residues can form solids, and its carbon graphite, with no barrier": [0, 0, 0, 0, 0, 0, 1.9], "C left in broken ligands by its first dose": [26, 26, 26, 25, 22, 20, 20], "at_125_°C_where_the_cycles_give_no_growth": {"left_on_each_nm2": {"H*": 5.5, "CHCCCHCHC*": 1.7, "CCH2CH2CCCH2CHC*": 1.5, "CCHCHC*": 0.14}, "most_limiting_step": "CCH2CH2CCCH2CHC* → CCH2CH2C* + CCH2CHC*, in the dose and purge of H2. Its barrier on the bare face is 1.37 eV. Made ten times faster both ways, it raises the growth a few cycles later from 0.097 to 0.15, the most of 39 tried that pile up no residue. Over the last 20 of 200 more cycles the mean growth is 0.13 with that haste, and 0.041 without."}}, "r²SCAN+rVV10": {"outcomes": {"50 to 150 °C": "no growth of Ir, with solid C favoured", "175 to 550 °C": "self-limited growth", "575 to 650 °C": "etching"}, "°C": [100, 150, 200, 250, 300, 350, 400], "Ir in a cycle": [0, 0, 1.1, 2.7, 2.7, 1.9, 1.6], "Ir from the precursor alone, with no sink for its carbon": [0, 0, 0, 0, 0, 0, 0], "Ir from the precursor alone, if its residues can form solids, and its carbon graphite, with no barrier": [0, 0, 0, 0, 0, 0, 1.9], "still_changing_in_the_last_cycle": "200 °C", "where_the_layer_swings_from_cycle_to_cycle_so_that_the_last_ones'_mean_is_given": "175 °C", "C left in broken ligands by its first dose": [17, 25, 24, 23, 23, 21, 20], "at_150_°C_where_the_cycles_give_no_growth": {"left_on_each_nm2": {"H*": 5.6, "CCH2CH2CCCH2CHC*": 2.4, "CCHCHC(C)O*": 0.52, "Ir(cyclo[CCH2CH2CHCHCH2CH2CH])*": 0.2}, "most_limiting_step": "IrO(cod)* → IrO* + cod*, in the dose and purge of O2. Its barrier on the bare face is 1.00 eV. Made ten times faster both ways, it raises the growth a few cycles later from 1.7e-07 to 8.5e-07, the most of 59 tried that pile up no residue. Over the last 20 of 200 more cycles the mean growth is 7.3e-06 with that haste, and 8.4e-07 without."}}, "optB88-vdW": {"outcomes": {"50 to 125 °C": "no growth of Ir, with solid C favoured", "150 °C": "no growth of Ir", "175 to 375 °C": "self-limited growth", "400 to 650 °C": "etching"}, "°C": [100, 150, 200, 250, 300, 350, 400], "Ir in a cycle": [0, 0.026, 1.3, 3.2, 2.8, 2.0, -0.22], "Ir from the precursor alone, with no sink for its carbon": [0, 0, 0, 0, 0, 0, 0], "Ir from the precursor alone, if its residues can form solids, and its carbon graphite, with no barrier": [0, 0, 0, 0, 0, 0, 2.2], "still_changing_in_the_last_cycle": "175 °C", "C left in broken ligands by its first dose": [26, 26, 26, 26, 24, 20, 20], "at_150_°C_where_the_cycles_give_no_growth": {"left_on_each_nm2": {"H*": 5.1, "CCH2CH2CCCH2CHC*": 3.1, "CHCCCHCHC*": 0.14}, "most_limiting_step": "CCH2CH2CCCH2CHC* → CCH2CH2C* + CCH2CHC*, in the dose and purge of H2. Its barrier on the bare face is 1.46 eV. Made ten times faster both ways, it raises the growth a few cycles later from 0.026 to 0.28, the most of 31 tried that pile up no residue. Over the last 20 of 200 more cycles the mean growth is 0.3 with that haste, and 0.023 without."}}, "RPBE": {"outcomes": {"50 to 75 °C": "no growth of Ir", "100 to 125 °C": "etching", "150 °C": "etching, with solid C favoured", "175 to 650 °C": "etching"}, "°C": [100, 150, 200, 250, 300, 350, 400], "Ir in a cycle": [-0.83, -1.9, -7.8, -440, -4600, -12000, -23000], "Ir from the precursor alone, with no sink for its carbon": [0, 0, 0, 0.0076, 0, 0, 0], "Ir from the precursor alone, if its residues can form solids, and its carbon graphite, with no barrier": [0, 0, 0, 0.0099, 1.4, 7.8, 41], "C left in broken ligands by its first dose": [8.6, 9.6, 11, 12, 12, 10, 8.2], "at_75_°C_where_the_cycles_give_no_growth": {"left_on_each_nm2": {"O2*": 8.8, "H*": 5.5, "Ir(cyclo[CCH2CH2CHCHCH2CH2CH])*": 1.3, "CCH2CH2CHCCH2CHC*": 1.2}}}, "rev-vdW-DF2, if every adsorbate crowds every other": {"50 to 200 °C": "no growth of Ir, with solid C favoured", "225 °C": "no growth of Ir", "250 to 300 °C": "no growth of Ir, with solid C favoured", "325 °C": "self-limited growth, with solid C favoured", "350 °C": "no growth of Ir, with solid C favoured", "375 °C": "etching", "400 to 450 °C": "etching, with solid C favoured", "475 to 650 °C": "etching"}}, "one_simulated_cycle": {"about": "Cycle 4 of rev-vdW-DF2's simulation at 250 °C, on each nm². Only the largest amounts are given.", "doses": [{"dose": "Ir(cod)Cp", "gases_given_off_less_taken_up": {"H2(g)": 6.7, "Ir(cod)Cp(g)": -3.0, "CpH(g)": 2.9, "CO(g)": 0.012}, "left_after_its_purge": {"CCH2CH2CCCH2CHC*": 2.7, "CCHCHC*": 0.5, "H*": 0.46, "CCHCHCC*": 0.089, "CHCHC*": 0.051, "CHCCCHCHC*": 0.05}}, {"dose": "O2", "gases_given_off_less_taken_up": {"O2(g)": -32, "CO2(g)": 24, "H2(g)": 6.0, "H2O(g)": 4.5, "CO(g)": 1.0}, "left_after_its_purge": {"IrO3*": 3.3, "O*": 1.6, "IrO2*": 0.29}}, {"dose": "H2", "gases_given_off_less_taken_up": {"H2(g)": -13, "H2O(g)": 12, "CH4(g)": 0.15}, "left_after_its_purge": {"H*": 0.58}}]}, "simulated_window_up_to_400_°C": {"rev-vdW-DF2": "150 to 350 °C", "r²SCAN+rVV10": "175 to 400 °C", "optB88-vdW": "175 to 375 °C", "RPBE": "none", "agreement": "The functionals disagree on whether there is one.", "rev-vdW-DF2, if every adsorbate crowds every other": "none", "what the precursor's own deposition leaves of each window if its carbon can also become graphite with no barrier": {"rev-vdW-DF2": "150 to 350 °C", "r²SCAN+rVV10": "175 to 375 °C", "optB88-vdW": "175 to 375 °C"}, "caveat": "Within rev-vdW-DF2's window, a long dose of the precursor by itself favours solid C. It might go on decomposing on that solid, which the model can't show, so a real window may end far lower.", "solids_within_a_cycle": "At 250 °C rev-vdW-DF2 favours solid C after Ir(cod)Cp, by 1.42 eV an atom; and IrO2 after O2, by 0.47 eV an atom. The model keeps such atoms on top, for another dose to remove, so a real film may be less pure, or that solid."}}